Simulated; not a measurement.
{"material": "amorphous SiO₂/largely crystalline HfO₂ with an oxide layer of Tc", "family": "dipole layers between amorphous silica and largely crystalline hafnia", "design": {"dopant": "Tc", "codopant": null, "share": 50}, "added_cations_1e14_per_cm2": {"Tc": 7.26}, "method": "Learned potentials made this structure. NEP89 quenched the two films, and PET-MAD relaxed them, and then, with every mass set to 25 u, melted the middle of the stack at 5000 K, held it at 3200 K for 4.5 ps, cooled it to 1400 K in 9 ps and then to 100 K, and relaxed it. r²SCAN at 500 eV (PAW, Γ point, dipole correction) then relaxed it for up to 12 steps, towards 0.12 eV/Å. Atoms tagged 0 stayed where the potentials put them, and those tagged 2 moved as one body. The undoped stacks' and crystalline oxides' values were calculated beforehand in the DFT code, with the same PAW files. A threshold shift is the vacuum step of a blank, which is the same stack with a layer of HfO₂, less this stack's. In trials with Tc alone, no chain of bonds joined the silica to the hafnia in 8 of 11 cells. The shift of such a cell is that of two separate faces with the oxide between them, and not of a bonded gate stack.", "check_against_measurements": "This method missed its check: for six elements, differences between mean shifts were 0.32 V off, where 0.25 was allowed and predicting no change gives 0.44. That supports a large change's direction, and not its size. The other quantities are unchecked. No measured shift was compared for Tc.", "limits": "There is no silicon channel, gate metal or fixed charge, and the layer was put at the interface by hand. The potentials have no explicit long-range electrostatics. PET-MAD's energies favour large dipoles more than r²SCAN's do, so it probably exaggerates differences between layers. The slab's free faces can set its gap. The melt's height is fixed by an assumed volume for each oxide, which the added thickness mostly repeats.", "note": "This is one small glass. Its step scatters from glass to glass by 0.6 to 1.2 V, depending on the layer, so only the mean of many is a prediction. A state's shares are as the DFT code divides it among the atoms, and another division would give other shares.", "zero_of_the_shifts": "The blank only adds HfO₂ to HfO₂, which should shift nothing, yet its vacuum step lies 0.26 ± 0.05 V from that of the stack with no layer, for an unknown cause. So the zero of these shifts is unsure by about that much, and those from the blank were mostly more negative than the measured ones.", "left_out_of_the_mean_because": "the gap was under 0.2 eV", "r2SCAN": {"vacuum_step_hafnia_less_silica_eV": -2.624, "slab_gap_eV": 0.172, "highest_filled_state_shares": {"O": 0.98, "Si": 0.0, "Hf": 0.0, "Tc": 0.02}, "lowest_empty_state_shares": {"O": 0.49, "Si": 0.0, "Hf": 0.02, "Tc": 0.49}, "threshold_shift_V": 1.674, "largest_force_left_eV_per_angstrom": 0.964, "dopants": {"Tc": {"effective_coordination_number": 3.89, "oxygen_bond_angstrom": 1.725, "share_of_its_oxygens_on_Si": 0.0, "share_of_its_oxygens_on_Hf": 0.32}}, "Si_O_Si_bridges": 48, "oxygens_on_one_Si": 0, "O_O_bonds": 0}, "structure_from_the_learned_potentials": {"cell_angstrom": [10.5, 10.5, 32.0], "elements": "O O O O Si O O Si O O O Si O O Si O O Si O O O O O O O O O O Si O Si O Si O O Si O Si O O O O Si O Si O O Si O O Si Si Si O O Si O O O O O Si Si O Si Si O Si Si Si O O O O O O O O O O Hf Hf Hf Hf Hf O Hf O O Hf Hf O O O O O O O O Hf O O O Hf Hf O Hf O O Hf Hf O Hf O O Hf O O O O O O Hf O O Hf Hf Hf O O Hf Hf Hf O Hf O O O O O O O O O O O O O O O Tc Tc O O O O O O Tc Tc O O O O Tc O O O Tc Tc O O Tc O O O O O O O", "tags": "010000101011000010001100101101100111011101101010101010001111111000110110212121212221211122121222221122121221111222212111122112112111222211111221111111111111111111111111111111111111", "positions_angstrom": [[1.927, 1.31, 7.442], [8.412, 8.289, 11.91], [3.949, 4.829, 5.67], [0.362, 1.265, 5.321], [1.901, 1.433, 5.809], [4.692, 8.739, 5.186], [6.686, 6.322, 12.109], [2.369, 4.428, 5.8], [1.265, 1.403, 11.85], [0.579, 6.617, 7.244], [1.01, 6.518, 11.439], [5.584, 5.359, 11.425], [9.398, 4.539, 7.021], [5.057, 4.369, 7.871], [8.849, 8.543, 5.866], [2.846, 0.21, 5.294], [1.0, 9.164, 11.769], [0.757, 1.27, 8.558], [10.086, 7.746, 5.145], [2.122, 8.178, 5.665], [9.409, 0.267, 11.602], [9.103, 5.618, 11.599], [7.41, 8.107, 5.233], [7.438, 3.297, 8.247], [5.371, 2.612, 9.814], [5.612, 6.641, 6.48], [4.963, 7.847, 9.231], [2.569, 7.979, 10.043], [5.364, 5.053, 6.44], [0.618, 3.959, 11.652], [4.527, 2.7, 11.21], [6.166, 9.104, 7.304], [8.04, 3.655, 6.77], [3.015, 3.135, 10.891], [0.041, 5.156, 9.352], [8.915, 8.192, 9.034], [9.86, 1.13, 7.753], [0.491, 0.112, 11.278], [4.568, 1.188, 11.783], [0.861, 2.588, 9.485], [2.357, 2.89, 5.247], [8.278, 9.573, 9.602], [8.04, 6.803, 11.347], [6.804, 4.389, 5.959], [1.458, 2.764, 10.997], [1.598, 4.3, 7.256], [4.512, 8.976, 11.568], [5.981, 8.136, 5.997], [6.778, 10.385, 11.61], [1.528, 5.65, 5.046], [5.239, 10.366, 11.118], [9.491, 1.085, 6.166], [6.077, 3.788, 8.98], [8.904, 10.156, 5.714], [3.611, 9.394, 7.492], [0.962, 7.053, 5.727], [5.175, 3.927, 12.094], [10.431, 8.031, 9.592], [8.023, 7.008, 9.711], [0.823, 0.082, 9.653], [6.32, 4.983, 10.026], [8.205, 9.764, 11.226], [4.067, 7.745, 10.581], [8.875, 8.168, 7.44], [4.966, 9.235, 8.383], [0.256, 5.11, 7.759], [4.259, 6.282, 11.239], [0.056, 5.303, 10.983], [3.306, 9.262, 5.893], [1.105, 7.946, 10.705], [5.128, 10.413, 9.477], [8.444, 2.309, 5.946], [2.518, 6.505, 26.892], [2.301, 0.04, 23.318], [2.514, 1.256, 26.895], [3.306, 3.094, 19.748], [6.016, 8.945, 26.951], [0.846, 0.387, 21.15], [4.263, 1.295, 24.941], [3.055, 6.175, 20.334], [9.516, 5.134, 25.421], [4.266, 2.548, 26.525], [0.767, 7.797, 26.523], [9.734, 4.028, 21.25], [7.765, 7.798, 26.522], [7.828, 4.956, 21.285], [0.558, 6.683, 22.792], [9.184, 7.735, 22.404], [7.765, 1.298, 24.94], [0.766, 2.547, 26.524], [0.868, 1.57, 22.827], [2.517, 8.946, 26.954], [8.862, 8.406, 15.021], [0.768, 4.019, 25.135], [0.762, 1.296, 24.939], [2.516, 3.696, 26.952], [9.515, 6.502, 26.893], [7.763, 6.547, 24.938], [1.676, 6.5, 18.006], [2.596, 9.742, 21.547], [6.014, 6.504, 26.893], [9.516, 3.693, 26.946], [4.365, 0.302, 21.043], [2.518, 10.384, 25.426], [9.76, 9.484, 21.508], [6.016, 1.255, 26.895], [6.016, 5.134, 25.422], [8.762, 3.953, 19.32], [9.274, 2.263, 22.092], [7.728, 6.338, 22.838], [2.253, 4.262, 21.301], [7.766, 9.27, 25.135], [6.016, 10.384, 25.425], [9.517, 8.942, 26.946], [6.017, 3.696, 26.95], [7.71, 1.175, 22.815], [4.264, 6.545, 24.936], [7.763, 10.131, 21.424], [6.042, 5.341, 23.397], [6.315, 2.342, 22.171], [6.116, 10.359, 23.342], [4.266, 4.018, 25.136], [4.266, 7.796, 26.523], [6.271, 7.504, 22.135], [0.029, 0.003, 14.323], [7.766, 2.548, 26.524], [5.788, 9.398, 21.66], [4.543, 2.389, 21.298], [4.266, 9.268, 25.136], [2.456, 5.741, 23.088], [1.808, 2.489, 18.521], [4.432, 6.301, 22.656], [9.518, 10.384, 25.423], [0.77, 9.27, 25.136], [2.516, 5.133, 25.423], [7.766, 4.02, 25.134], [6.026, 5.977, 19.84], [9.66, 0.064, 23.27], [7.044, 5.191, 17.824], [9.492, 5.3, 23.267], [3.951, 8.312, 22.098], [9.516, 1.252, 26.896], [0.765, 6.545, 24.938], [0.11, 9.521, 16.988], [0.335, 4.205, 14.768], [8.2, 10.476, 17.069], [2.75, 3.118, 14.082], [1.075, 7.995, 14.804], [2.822, 0.759, 18.205], [5.216, 10.233, 17.117], [7.058, 4.433, 19.592], [6.837, 4.339, 16.169], [2.59, 8.739, 19.591], [0.797, 3.572, 22.556], [4.291, 4.47, 21.744], [8.372, 1.272, 19.304], [7.3, 2.734, 16.372], [7.774, 5.077, 14.996], [10.388, 9.098, 15.271], [3.55, 10.258, 16.896], [0.553, 5.644, 21.124], [5.214, 4.411, 15.72], [8.205, 7.298, 19.249], [2.625, 5.671, 15.039], [1.963, 4.138, 15.17], [2.954, 8.658, 16.97], [6.714, 7.772, 17.088], [0.097, 1.485, 17.896], [2.923, 7.167, 18.889], [6.615, 7.433, 18.717], [5.984, 8.826, 19.559], [0.774, 3.387, 19.972], [9.304, 0.318, 18.274], [1.055, 8.396, 21.906], [2.785, 2.347, 22.201], [3.207, 0.413, 15.393], [6.046, 3.095, 19.63], [4.465, 6.935, 18.152], [9.656, 9.497, 19.44], [2.119, 3.542, 16.917]]}, "structure_after_r2SCAN": {"cell_angstrom": [10.5, 10.5, 32.0], "elements": "O O O O Si O O Si O O O Si O O Si O O Si O O O O O O O O O O Si O Si O Si O O Si O Si O O O O Si O Si O O Si O O Si Si Si O O Si O O O O O Si Si O Si Si O Si Si Si O O O O O O O O O O Hf Hf Hf Hf Hf O Hf O O Hf Hf O O O O O O O O Hf O O O Hf Hf O Hf O O Hf Hf O Hf O O Hf O O O O O O Hf O O Hf Hf Hf O O Hf Hf Hf O Hf O O O O O O O O O O O O O O O Tc Tc O O O O O O Tc Tc O O O O Tc O O O Tc Tc O O Tc O O O O O O O", "tags": "010000101011000010001100101101100111011101101010101010001111111000110110212121212221211122121222221122121221111222212111122112112111222211111221111111111111111111111111111111111111", "positions_angstrom": [[1.927, 1.31, 7.442], [8.403, 8.277, 11.917], [3.949, 4.829, 5.67], [0.362, 1.265, 5.321], [1.901, 1.433, 5.809], [4.692, 8.739, 5.186], [6.68, 6.314, 12.104], [2.369, 4.428, 5.8], [1.249, 1.396, 11.855], [0.579, 6.617, 7.244], [0.994, 6.521, 11.454], [5.578, 5.355, 11.41], [9.398, 4.539, 7.021], [5.057, 4.369, 7.871], [8.849, 8.543, 5.866], [2.846, 0.21, 5.294], [0.999, 9.164, 11.77], [0.757, 1.27, 8.558], [10.086, 7.746, 5.145], [2.122, 8.178, 5.665], [9.41, 0.25, 11.606], [9.097, 5.611, 11.598], [7.41, 8.107, 5.233], [7.438, 3.297, 8.247], [5.37, 2.609, 9.81], [5.612, 6.641, 6.48], [4.963, 7.85, 9.237], [2.561, 7.97, 10.05], [5.364, 5.053, 6.44], [0.618, 3.957, 11.657], [4.527, 2.694, 11.197], [6.166, 9.104, 7.304], [8.04, 3.655, 6.77], [3.01, 3.115, 10.882], [0.048, 5.158, 9.357], [8.908, 8.19, 9.03], [9.86, 1.13, 7.753], [0.489, 0.106, 11.258], [4.579, 1.186, 11.79], [0.846, 2.581, 9.494], [2.357, 2.89, 5.247], [8.267, 9.564, 9.607], [8.031, 6.791, 11.334], [6.804, 4.389, 5.959], [1.452, 2.756, 10.996], [1.598, 4.3, 7.256], [4.508, 8.973, 11.568], [5.981, 8.136, 5.997], [6.778, 10.373, 11.622], [1.528, 5.65, 5.046], [5.242, 10.36, 11.117], [9.491, 1.085, 6.166], [6.077, 3.784, 8.971], [8.904, 10.156, 5.714], [3.611, 9.394, 7.492], [0.962, 7.053, 5.727], [5.166, 3.923, 12.089], [10.422, 8.033, 9.6], [8.013, 7.006, 9.705], [0.831, 0.074, 9.647], [6.317, 4.978, 10.022], [8.202, 9.752, 11.223], [4.061, 7.742, 10.577], [8.875, 8.168, 7.44], [4.966, 9.235, 8.383], [0.256, 5.11, 7.759], [4.254, 6.278, 11.234], [0.053, 5.3, 10.98], [3.306, 9.262, 5.893], [1.096, 7.941, 10.705], [5.129, 10.412, 9.483], [8.444, 2.309, 5.946], [2.692, 6.162, 26.627], [2.502, -0.276, 23.045], [2.688, 0.912, 26.63], [3.49, 2.781, 19.505], [6.19, 8.602, 26.685], [1.051, 0.083, 20.913], [4.437, 0.952, 24.675], [2.976, 5.802, 19.734], [9.691, 4.79, 25.155], [4.44, 2.205, 26.26], [0.941, 7.454, 26.257], [9.947, 3.65, 20.888], [7.939, 7.454, 26.257], [8.032, 4.663, 20.952], [0.716, 6.356, 22.523], [9.358, 7.417, 22.139], [7.939, 0.954, 24.675], [0.94, 2.204, 26.258], [1.061, 1.258, 22.576], [2.691, 8.602, 26.689], [9.211, 7.553, 15.419], [0.942, 3.676, 24.869], [0.936, 0.953, 24.673], [2.691, 3.353, 26.687], [9.689, 6.158, 26.627], [7.937, 6.204, 24.672], [1.862, 6.478, 17.387], [2.789, 9.411, 21.287], [6.188, 6.161, 26.627], [9.69, 3.35, 26.68], [4.553, 0.004, 20.79], [2.693, 10.04, 25.16], [9.953, 9.163, 21.263], [6.19, 0.912, 26.63], [6.19, 4.791, 25.156], [8.841, 3.924, 18.767], [9.435, 1.98, 21.873], [7.914, 6.019, 22.596], [2.436, 3.997, 20.976], [7.94, 8.927, 24.869], [6.19, 10.041, 25.16], [9.691, 8.598, 26.681], [6.191, 3.352, 26.684], [7.878, 0.853, 22.545], [4.438, 6.202, 24.67], [7.938, 9.845, 21.117], [6.238, 5.017, 23.126], [6.472, 2.051, 21.964], [6.298, 9.985, 23.05], [4.44, 3.675, 24.87], [4.44, 7.453, 26.257], [6.472, 7.175, 21.818], [-0.335, -0.57, 14.327], [7.941, 2.205, 26.258], [6.002, 9.072, 21.339], [4.719, 2.088, 21.048], [4.44, 8.925, 24.871], [2.618, 5.451, 22.775], [2.075, 2.319, 18.124], [4.624, 6.009, 22.428], [9.692, 10.04, 25.158], [0.944, 8.927, 24.871], [2.691, 4.79, 25.157], [7.94, 3.677, 24.868], [6.214, 5.77, 19.56], [9.826, -0.249, 23.004], [6.908, 5.033, 17.415], [9.654, 4.971, 23.012], [4.143, 7.962, 21.764], [9.69, 0.908, 26.63], [0.939, 6.201, 24.673], [0.442, 9.237, 16.941], [0.749, 4.915, 14.682], [8.495, 10.276, 16.928], [2.706, 3.177, 13.841], [1.381, 7.801, 14.684], [3.229, 0.678, 17.73], [5.434, 10.385, 16.154], [7.233, 4.349, 19.273], [7.042, 4.0, 15.818], [2.794, 8.447, 19.267], [0.956, 3.254, 22.2], [4.459, 4.293, 21.386], [8.945, 1.107, 19.163], [7.999, 2.649, 16.196], [7.75, 4.904, 14.602], [10.534, 8.611, 15.303], [3.774, 10.16, 16.358], [0.661, 5.326, 20.853], [5.484, 3.522, 15.386], [8.213, 7.086, 18.404], [3.413, 5.623, 14.918], [2.304, 4.35, 14.985], [3.457, 8.514, 16.746], [6.593, 7.851, 16.488], [0.48, 1.188, 17.571], [3.076, 6.946, 18.426], [6.584, 7.259, 18.04], [6.094, 8.538, 19.121], [0.937, 3.118, 19.598], [9.683, 0.035, 18.066], [1.246, 8.07, 21.643], [3.0, 2.116, 22.003], [2.986, 0.089, 14.942], [6.31, 2.942, 19.501], [4.692, 6.564, 17.804], [9.846, 9.156, 19.236], [2.334, 3.572, 16.676]]}, "run_times": ["melt and quench of 2 cells with the learned potential PET-MAD, 64 runs (180 atoms): 2,883 to 8,793 s each on 4 vCPUs (AMD EPYC, Intel Xeon).", "r²SCAN relaxation, 114 runs (180 atoms): 167 to 1,161 s each on 16 vCPUs (AMD EPYC, Intel Xeon).", "HSE06 single point, 4 runs (180 atoms): 916 to 1,909 s each on 16 vCPUs (AMD EPYC, Intel Xeon).", "r²SCAN relaxation (180 atoms): 895 s on 16 vCPUs (AMD EPYC)."]}